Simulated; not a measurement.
{"formula": "NiGa5", "space_group": "I4/mcm", "property": "Seebeck coefficient against doping and temperature", "of": {"carriers": "electrons"}, "method": {"name": "Boltzmann equation at a constant relaxation time, on r²SCAN's bands with spin–orbit coupling", "program": "The DFT code and BoltzTraP2 26.3.1", "known_error": "In our tests on six undoped semimetals at 300 K, it had the wrong sign in four, and missed the measured coefficients by 9 to 177 μV/K. In later tests with the DFT code on ScAs and WSi₂, whose bands overlap by over 1 eV, it had the right signs, and missed their small coefficients by up to 7 μV/K. Our only test on a doped crystal whose bands overlap by over 0.1 eV in r²SCAN was Cu₃SbSe₄, which is really a semiconductor, and there it missed measured coefficients by up to 340 μV/K."}, "notes": ["Each mass is that of one parabolic band with as many electrons and the same conductivity or Seebeck coefficient. Those are of the electrons alone, and count the undoped crystal's own among them.", "The values without an axis are for grains of all orientations side by side.", "While one sign of carrier conducts, the coefficient depends on how the relaxation time changes with energy, and not on its length. The second set of values has scattering in proportion to the density of states, which in doped crystals missed measurements by more, nearly always falling short, and sometimes had the wrong sign. Among undoped semimetals it had the measured sign in CoSi, NbP, NbAs, TaAs and ScAs, but on r²SCAN's bands not in Fe₂VAl.", "Doping only moves the Fermi level in the static crystal's bands, which is crude at 10²¹ per cm³. Phonon drag and polarons are left out, and whether the crystal can be so doped or so heated isn't calculated."], "caution": "Some of these results are doubtful; see the notes after them.", "values": {"seebeck_coefficient_microvolt_per_K": null}, "structure": {"cell": {"a": 6.276, "c": 9.604}, "sites": [["Ni", "4a", 0, 0, 0.25], ["Ga", "4c", 0, 0, 0], ["Ga", "16l", 0.1505, 0.6505, 0.1431]], "relaxed_in": "r²SCAN", "starting_structure": "a calculated one from the Materials Project"}, "ground_state": {"method": "r²SCAN", "program": "dft", "energy_above_hull_meV_per_atom": 35, "magnetic_order": "none"}, "notes_on_the_results": {"notes": ["The interpolation misses further points by about 19 meV, which is more than our check allows. So the figures are only a guide, and aren't counted as this crystal's values.", "The undoped crystal's own electrons and holes change the coefficient by 10 μV/K or more up to 10²¹ per cm³ at 300 K, up to 10²¹ at 600 K and up to 10²¹ at 900 K, and the second set's often at heavier doping and lower temperature too. Those values hang on the overlap, and on giving electrons and holes the same relaxation time.", "The bands have an overlap of 0.97 eV, against an overlap of 0.95 eV without spin–orbit coupling. A narrow gap or an overlap can change much with the method, and these results with it.", "Within 0.3 eV of their bottom, the conduction bands have minima at a point near k = (0.45, 0.45, 0) (4 valleys), at a point near k = (0.18, 0, 0.42) (8 valleys, 0.02 eV higher), at a point near k = (0.33, 0, 0.4) (8 valleys, 0.04 eV higher) and at a point near k = (0, 0, 0.83) (2 valleys, 0.24 eV higher). Here k is in the reciprocal axes of the conventional cell. Valleys with a barrier of under 15 meV between them count as one.", "BoltzTraP2 interpolated the bands from 668 k-points that symmetry leaves distinct, and misses further points in and around the overlap by about 19 meV.", "If the real crystal has a gap, even HSE06 may leave it too narrow or closed, since the structure was relaxed without one, which can move the bonds that set it.", "The undoped values hang on the overlap, and the coefficient above all on the assumption that electrons and holes have the same relaxation time. At 300 and 600 K the two sets disagree even in its sign, so the bands alone don't settle it.", "The highest power factor is sought among the dopings of 10¹⁷ to 10²¹ per cm³ that give the coefficient the carriers' own sign, and leave the Fermi level within 0.5 eV of the overlap. At 600 and 900 K it is still rising at one of those limits. At 300, 600 and 900 K its coefficient is under 100 μV/K in size, so the carriers' own conduction of heat would leave a poor thermoelectric."]}, "run_times": {"this_property": ["r²SCAN+SOC single point with band energies, 6 runs (12 atoms, 7×7×7 k-mesh): from 26 s (bands at 27 k-points) to 1.7 min (bands at 162 k-points) on 16 vCPUs (AMD EPYC), summing to 5.2 min.", "BoltzTraP2, band interpolation and Boltzmann transport (12 atoms, 12 bands, 668 irreducible k-points): 15 s on 4 vCPUs (AMD EPYC).", "BoltzTraP2, band interpolation and search for valleys (12 atoms, 12 bands, 668 irreducible k-points): 12 s on 4 vCPUs (AMD EPYC).", "Together these used 84 vCPU-minutes."]}}